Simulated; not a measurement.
{"formula": "VI3", "space_group": "C2/c", "property": "magnetic ground state among collinear orders", "method": {"name": "r²SCAN+U+rVV10 (U = 1 eV on V)", "program": "dft", "known_error": "On oxides and halides with a U in our tests, it told rightly whether a magnet has a net moment or is an antiferromagnet in 158 of 184, missed measured ordered moments by 0.3 μB on average, and gave an order to 10 of 11 that really have none. Its competing phases and elements may have used any of our builds. Put on one zero, their energies agreed within 0.13 meV per atom in nine of ten, but about one magnetic run in fifty ended in another state."}, "notes": ["The moments are spins alone, and a site's is that within a sphere whose radius is about 0.4 of its atom's shortest bond.", "The values with spin–orbit coupling rest on a further run, with no atom moved and the spins started along c. All the others leave it out.", "In our tests on five chlorides and bromides, the gap in r²SCAN with a U was up to 1.5 eV too narrow.", "With spin–orbit coupling a gap in r²SCAN+U+rVV10 is usually too narrow, so it needn't be nearer the real one than the gap without.", "With a U, an order of the d orbitals can distort a crystal far more than it really does."], "caution": "Some of these results are doubtful; see the notes after them.", "structure": {"cell": {"a": 12.26, "b": 7.047, "c": 6.656, "beta": 91.17}, "sites": [["V", "4a", 0, 0, 0], ["I", "4e", 0, 0.3135, 0.25], ["I", "8f", 0.1566, 0.1572, 0.7465]], "relaxed_in": "r²SCAN+U+rVV10 (U = 1 eV on V)", "starting_structure": "a calculated one from the Open Quantum Materials Database"}, "values": {"magnetic_order": "antiferromagnetic", "kind_of_order_is_decided_in_this_method": true, "net_moment_μB_per_formula_unit": 0.0, "site_moments_μB": {"V": [1.96, -1.96]}, "with_spin_orbit": {"sizes_of_spin_moments_μB": {"V": 1.97}}, "without_it_on_the_same_k_points": {"sizes_of_spin_moments_μB": {"V": 1.96}}, "list_of_orders": [{"order": "spins opposed in none of the V–V pairs at 3.31 Å, all at 7.05 Å and half at 7.09 Å", "energy_meV_per_magnetic_atom": -0.7}, {"order": "parallel spins", "energy_meV_per_magnetic_atom": 0}, {"order": "spins opposed in none of the V–V pairs at 3.31 Å, none at 7.05 Å and all at 7.09 Å", "energy_meV_per_magnetic_atom": 1.0}, {"order": "the ground state's order (spins opposed in all of the V–V pairs at 3.31 Å, all at 7.05 Å and half at 7.09 Å)", "energy_meV_per_magnetic_atom": 2.2}]}, "measured": ["Measured on VI3 (R-3): saturation moment per atom 0.3 μB (magnetization)."], "ground_state": {"method": "r²SCAN+U+rVV10", "program": "dft", "energy_above_hull_meV_per_atom": 30}, "notes_on_the_results": {"notes": ["By their coarse meshes of k-points, the list's energies can be several meV off.", "The crystal's relaxation began in space group P-62m with 8 atoms in the primitive cell, and didn't keep that symmetry.", "The crystal lies 30 meV per atom above another structure of this formula, one built by analogy with a form of VCl₃, in space group P-1.", "Spins are opposed in all of the V–V pairs at 3.33 Å. The spins form alternating (1 0 −1) layers, 2.9 Å apart. In the usual hexagonal axes of the undistorted crystal, they are (102) layers.", "This is the lowest state found from 12 collinear starts. The list's distances and energies, per V, are from rougher runs with fewer k-points, on the structure relaxed from parallel spins. With the two compared states relaxed and with the full k-points, this state lies 6.8 meV per V below parallel spins. The order that is lowest in the list has no final run to set against this one, so the pattern of the opposed spins is in doubt. The list leaves out further states, from +4.2 up.", "The electrons with a U may settle in several states, and this is the lowest that a search found in this cell. The orbitals with a U have less symmetry than the starting structure, and the atoms were free to follow. A run that starts from free atoms' orbitals, with high parallel spins, ends instead in a metal. That lies 18 meV per atom above the lowest state that a search of the orbitals finds, with both on a starting guess that a learned potential had relaxed and DFT hadn't."]}}